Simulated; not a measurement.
{"defect": "interstitial O", "place": "0.2 Å into the amorphous InGa₃Zn₂O₈ from interface 1, amorphous InGa₃Zn₂O₈ under amorphous HfO₂", "stack": "amorphous HfO₂ on amorphous InGa₃Zn₂O₈", "series": ["interstitial O in a stack of amorphous HfO₂ on amorphous InGa₃Zn₂O₈, by its depth at interface 1, amorphous InGa₃Zn₂O₈ under amorphous HfO₂"], "model": "The clean cell has 260 atoms and is 11.0 × 11.0 Å in the plane. It repeats 14 Å of amorphous InGa₃Zn₂O₈ and 12 Å of amorphous HfO₂, with no vacuum. The periodic stack has 14 Å of amorphous InGa₃Zn₂O₈ and 12 Å of amorphous HfO₂, with two abrupt interfaces and no hydrogen. Both glasses were melted and quenched together, with walls to keep their cations from mixing, on the learned potential NEP89, and then annealed on the learned potential PET-MAD, while a restraint kept the layers from polarising along the normal. This one was chosen from 8 that r²SCAN relaxed, by their energies, gaps, built-in fields and odd coordinations. It was quenched as InGaZnO₄, and Ga then replaced half of the In, evenly in depth and on the sites with fewer neighbours. r²SCAN aged it by keeping whichever of 601 local disturbances lowered it, and relaxed its atoms and its period at a fixed area. The glass rearranged on that replacement, with atoms moving by up to 2.3 Å, so a site may have other neighbours than in the InGaZnO₄ stack. It is one model of many possible local structures.", "method": "Plane-wave PAW DFT in our DFT code, with waves that fade out about a cutoff of 510 eV and end at 561, the one k-point (¼, ¼, ¼) and 0.01 eV of Gaussian smearing. The meta-GGA r²SCAN and the screened hybrid HSE06 each relaxed all the atoms, at a fixed lattice. The learned potential PET-MAD, which knows no charge, relaxed 80 starts near this site and proposed 32 forms. Rough neutral single points, and then the relaxed states' orbitals, suggested which charges could be stable with the Fermi level between about 0.0 and 4.5 eV on HSE06's scale below. No charge past ±4 was tried, nor past ±2 in a cell that differs from the clean one only by an O atom or an added H. r²SCAN relaxed the likeliest forms, and some that were built by rule, with the charge 0, −1 or −2. In each charge that it held, it also relaxed any new form among the lowest two that another learned potential found from those forms and 32 or more distortions. That search had two rounds, whose starts and forms are counted together, repeats included. The second had more and other distortions, and handed up to twice as many forms to r²SCAN. HSE06 relaxed the lowest of them and further starts, with the charge 0, −1 or −2. Each charge's lowest state was then solved again, in every functional, with a free spin and a search for lower electronic states. A charge counts only if it stays at the defect. Its periodic images are removed by this study's own solution of Komsa and Pasquarello's model, with a Gaussian charge and a fitted dipole between layers of calculated permittivity, lined up at the far atoms. As a check, HSE06 relaxed each state again in a cell of twice the area, without that search. A layer's band edges are calculated apart, in the same functional on a k-mesh, and lined up by the potential at its inner atoms. They are the bulk material's, and lack a thin layer's confinement, though a monolayer's are those of the lone sheet. A crystal's have r²SCAN's shift from spin–orbit coupling, which nothing else has, and a glass's lie in the tails of its bands. No energy has vibrations or temperature.", "known_errors": "Against 10 measured levels of dangling bonds at Si and SiC under SiO₂, HSE06 was 0.58 eV off on average (28% of the gap). That failed our check, as it did no better between like cases than predicting no change. On Si its +1/0 levels were on average 0.31 eV too low (28%), and its 0/−1 levels 0.13 eV too high (12%). Against 46 measured levels of main-group defects in bulk crystals, placed in the middle of such stacks' channels, HSE06 gave a value for 43, and was 0.13 eV off on average (7% of the gap). That missed our marks, but beat predicting no change between like cases. Against 24 measured levels of transition metals placed likewise, HSE06 was 0.18 eV off on average (13% of the gap). That passed our check. Against 9 measured levels in insulators, which are less surely assigned, HSE06 gave a value for 7, and was 0.54 eV off on average (8% of the insulator's calculated gap), mostly too low. That missed our marks, but beat predicting no change between like cases. Against 36 measured valence offsets at insulators, HSE06 was 0.73 eV off on average (36% of their size), mostly too low. That missed our marks, but beat predicting no change between like cases. HSE06's isotropic hyperfine couplings were a median of 22% from 9 measured ones. That missed our marks, but beat predicting no change between like cases. A 4×4 k-mesh moved r²SCAN's formation energies of seven defects by up to 0.03 eV (about 1%) in a stack on Si that is 12 Å wide, and a Si vacancy's by 0.18 eV (about 5%) in one of 11 Å. The search for forms had one round unless the method says two, and it can miss a lower one, above all in a glass. After one round, a harder search put some charge over 0.1 eV lower in r²SCAN in 18 of 70 random defects, by 0.55 eV on average (19% of those formation energies) and up to 1.3. After two, a third round did so in 8 of 50 others, by 0.47 eV on average (23% of those formation energies) and up to 1.0. A state with fewer than two unpaired electrons had our DFT code's light search for lower electronic states, and its standard one lowered none of 180 such states. In 139 defects, VASP's r²SCAN levels on the same structures differed by 0.02 eV on average (0.8% of the first layer's HSE06 gap).", "notes": ["In HSE06 these atoms have left their sites in the clean stack, by up to 1.8 Å: in charge −2, O104 and O121. The energies and levels of such a charge include that rearrangement.", "In charge 0 the atoms ended in different forms in HSE06 and r²SCAN, so part of their difference is one of structure.", "In HSE06's charge −2 the stack has rebonded well beyond the defect, and an atom over 5 Å away has moved by over 1 Å. Its energy and levels include that rearrangement.", "In HSE06's charge −2 the added atom has displaced one of the stack's own, which leaves O121 as the interstitial. ", "In HSE06's charge 0 and −2 the atoms that have moved or rebonded reach nearly or right across the cell, so that form may need its own periodic images. ", "A level within about 1 eV of an edge of amorphous InGa₃Zn₂O₈ may be that of a carrier which the glass traps by itself, beside the defect.", "In charge −2 it lies 5.9 Å into the amorphous InGa₃Zn₂O₈ from interface 1, amorphous InGa₃Zn₂O₈ under amorphous HfO₂.", "In HSE06 the valence band of amorphous HfO₂ reaches into the gap of amorphous InGa₃Zn₂O₈, to 0.56 eV, so a level or a Fermi level under that lies in that band."], "conventions": "Edges, levels and orbitals count from each functional's own valence edge of amorphous InGa₃Zn₂O₈, where that layer comes nearest to the defect. A formation energy has the Fermi level there, and exchanges atoms with O₂ molecules. Atoms keep their numbers in the clean stack. The near atoms' places count from the defect's centre, with z across the layers. Each is at its periodic image nearest that, so a bond may cross the cell's edge. An IAO charge is an atom's charge in our DFT code's intrinsic atomic orbitals. A distortion includes any shift of whole layers against each other, which so small a cell can exaggerate.", "band_edges_eV": {"HSE06": {"amorphous InGa₃Zn₂O₈": {"valence": 0.0, "conduction": 2.86}, "amorphous HfO₂": {"valence": 0.56, "conduction": 6.11}}, "HISS": {"amorphous InGa₃Zn₂O₈": {"valence": 0.0, "conduction": 3.81}, "amorphous HfO₂": {"valence": 0.59, "conduction": 6.94}}, "TASK": {"amorphous InGa₃Zn₂O₈": {"valence": 0.0, "conduction": 2.71}, "amorphous HfO₂": {"valence": 0.42, "conduction": 5.74}}, "r²SCAN": {"amorphous InGa₃Zn₂O₈": {"valence": 0.0, "conduction": 1.71}, "amorphous HfO₂": {"valence": 0.45, "conduction": 4.89}}}, "lowest held charges as the Fermi level rises through the gap of amorphous InGa₃Zn₂O₈": {"HSE06": ["0", "−2"], "HISS": ["0", "−2"], "TASK": ["0", "−2"], "r²SCAN": ["0", "−2"]}, "charge_transition_levels": [{"charges": "0/−1", "eV": {"HSE06": 2.2, "HISS": 2.56, "TASK": 1.14, "r²SCAN": 1.11}, "against amorphous InGa₃Zn₂O₈": {"in the gap": ["HSE06", "HISS", "TASK", "r²SCAN"]}, "in_HSE06": {"both_charges_can_be_the_lowest": false, "mass_weighted_distortion_angstrom_root_u": 23.2, "note": "The two charges differ in their bonds, so the distortion and any relaxation energy include that rebonding, which may have a barrier.", "from the edges of amorphous InGa₃Zn₂O₈, eV": {"over_valence": 2.2, "under_conduction": 0.66}, "from the edges of amorphous HfO₂, eV": {"over_valence": 1.64, "under_conduction": 3.91}}}, {"charges": "0/−2", "eV": {"HSE06": 1.98, "HISS": 2.5, "TASK": 0.82, "r²SCAN": 1.01}, "against amorphous InGa₃Zn₂O₈": {"in the gap": ["HSE06", "HISS", "TASK", "r²SCAN"]}, "in_HSE06": {"both_charges_can_be_the_lowest": true, "mass_weighted_distortion_angstrom_root_u": 22.7, "that without the shift of the whole amorphous InGa₃Zn₂O₈ against the rest": 20.3, "note": "The two charges differ in their bonds, so the distortion and any relaxation energy include that rebonding, which may have a barrier.", "from the edges of amorphous InGa₃Zn₂O₈, eV": {"over_valence": 1.98, "under_conduction": 0.88}, "from the edges of amorphous HfO₂, eV": {"over_valence": 1.42, "under_conduction": 4.13}}}, {"charges": "−1/−2", "eV": {"HSE06": 1.75, "HISS": 2.43, "TASK": 0.51, "r²SCAN": 0.91}, "against amorphous InGa₃Zn₂O₈": {"in the gap": ["HSE06", "HISS", "TASK", "r²SCAN"]}, "in_HSE06": {"both_charges_can_be_the_lowest": false, "mass_weighted_distortion_angstrom_root_u": 22.1, "note": "The two charges differ in their bonds, so the distortion and any relaxation energy include that rebonding, which may have a barrier.", "from the edges of amorphous InGa₃Zn₂O₈, eV": {"over_valence": 1.75, "under_conduction": 1.11}, "from the edges of amorphous HfO₂, eV": {"over_valence": 1.2, "under_conduction": 4.36}, "at the fixed atoms of charge −1": {"vertical_level_eV": 3.85, "relaxation_energy_eV": 2.1}}}], "U = E(q+1) + E(q−1) − 2E(q), in eV, by q": {"−1": {"HSE06": -0.44, "HISS": -0.13, "TASK": -0.63, "r²SCAN": -0.2}}, "agreement_of_the_functionals": {"formation_energies_of_one_sign": "3 of 3"}, "run_times": ["r²SCAN relaxation in our DFT code, 25 runs (260 to 261 atoms): 182 to 2,432 s each on 16 vCPUs (AMD EPYC, AMD EPYC 9755, Intel Xeon, Intel Xeon 6975P-C, Intel Xeon Platinum 8488C).", "search of the defect's forms with the learned potential PET-MAD, 2 runs (261 atoms): 678 to 803 s each on 16 vCPUs (AMD EPYC).", "r²SCAN single point with a search for lower states in our DFT code, 4 runs (260 to 261 atoms): 201 to 420 s each on 32 vCPUs (AMD EPYC).", "r²SCAN rough single points on the proposed forms in our DFT code, 8 runs (261 atoms): 189 to 326 s each on 16 vCPUs (AMD EPYC, Intel Xeon, Intel Xeon 6975P-C).", "relaxations with a learned potential, and not DFT, 6 runs (261 atoms): 5 to 21 s each on one shared H100.", "r²SCAN relaxation in our DFT code, 2 runs (260 to 261 atoms): 21 to 36 s each on one H100.", "r²SCAN single point with a search for lower states in our DFT code, 2 runs (261 atoms): 18 to 29 s each on one H100.", "HSE06 relaxation in our DFT code (260 atoms): 405 s on 32 vCPUs (AMD EPYC).", "HSE06 single point with a search for lower states in our DFT code (260 atoms): 1,134 s on 32 vCPUs (AMD EPYC).", "HSE06 relaxation in our DFT code, 9 runs (261 to 521 atoms): 24 to 193 s each on one H100.", "HSE06 single point with a search for lower states in our DFT code, 4 runs (261 atoms): 63 to 79 s each on one H100.", "HISS single point with a search for lower states in our DFT code, 3 runs (261 atoms): 81 to 97 s each on one H100.", "HISS single point with a search for lower states in our DFT code (260 atoms): 1,857 s on 32 vCPUs (Intel Xeon).", "TASK single point with a search for lower states in our DFT code, 3 runs (261 atoms): 19 s each on one H100.", "TASK single point with a search for lower states in our DFT code (260 atoms): 219 s on 32 vCPUs (AMD EPYC).", "HSE06 relaxation in our DFT code (520 atoms): 54 s on one H200."]}